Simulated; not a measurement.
{"formula": "Ca3Ni4As4", "space_group": "Immm", "property": "plasma frequency and Fermi velocity", "method": {"name": "r²SCAN", "program": "The DFT code and BoltzTraP2 26.3.1", "known_error": "In our tests on 28 metals, its plasma frequencies missed the measured ones by 13% in the median and were mostly too high, most of all in the magnets Fe and FeSn, at 1.7 and 2.6 times the measured."}, "notes": ["BoltzTraP2 interpolated the bands from 1235 irreducible k-points. The sums over the Fermi surface are at 300 K, without spin–orbit coupling. The plasma frequency is Drude's, unscreened. All electrons are taken to have one mean free path λ, which isn't calculated. Correlations that make electrons heavier are left out."], "structure": {"cell": {"a": 4.035, "b": 4.068, "c": 23.695}, "sites": [["Ca", "2a", 0, 0, 0], ["Ca", "4j", 0.5, 0, 0.1495], ["Ni", "4i", 0, 0, 0.2495], ["Ni", "4j", 0.5, 0, 0.4018], ["As", "4i", 0, 0, 0.4442], ["As", "4j", 0.5, 0, 0.3043]], "relaxed_in": "r²SCAN", "starting_structure": "a calculated one from the Open Quantum Materials Database"}, "values": {"plasma_frequency_eV": 3.45, "rms_fermi_velocity_1e5_m_per_s": 3.89, "resistivity_times_mean_free_path_1e-16_ohm_m2": 16.8, "lowest_plasma_frequency_eV": 3.14, "highest_plasma_frequency_eV": 4.01, "resistivity_times_mean_free_path_along_best_axis_1e-16_ohm_m2": 12.8, "resistivity_times_mean_free_path_along_worst_axis_1e-16_ohm_m2": 23.5}, "ground_state": {"method": "r²SCAN", "program": "dft", "energy_above_hull_meV_per_atom": 1, "magnetic_order": "none"}, "notes_on_the_results": {"notes": ["The plasma frequency is 4.01 eV along a, 3.14 along c and 3.14 along b, with a root mean square of 3.45. On their own k-mesh, these sums have 0.53 states per eV and atom at the Fermi level.", "The resistivity times λ is 12.8 × 10⁻¹⁶ Ω m² along a, 17.2 along b and 23.5 along c, with a harmonic mean of 16.8."]}, "run_times": {"this_property": ["r²SCAN single point with band energies, 7 runs (11 atoms, 240 k-points): from 12 s (bands at 86 k-points) to 32 s (bands at 1,235 k-points) on 16 vCPUs (AMD EPYC), summing to 2.8 min.", "BoltzTraP2, band interpolation and Boltzmann transport, 4 runs (11 atoms, 7 bands): from 6 s (86 irreducible k-points) to 16 s (1,235 irreducible k-points) on 4 vCPUs (AMD EPYC), summing to 36 s.", "Together these used 46 vCPU-minutes."]}}